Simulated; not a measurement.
{"material": "amorphous Ge₃₄Si₂₃Se₄₃", "family": "selector and phase-change alloys", "design": {"base": "Se", "second": "Ge", "second_percent": 34, "third": "Si", "third_percent": 23, "fourth": null, "fourth_percent": 0}, "nominal_atomic_percent": {"Ge": 34.0, "Se": 43.0, "Si": 23.0}, "method": "One cell of this glass, which learned potentials quenched from the melt and DFT then relaxed. One cell's values scatter about the glass's. The melts were cooled under a load, which was chosen to bring six trial glasses near their measured densities. So fast a quench leaves more disorder than a real glass has, and the composition may really crystallise or unmix. VASP then calculated the cells in r²SCAN+rVV10 at one k-point, without spin. A cell counts as relaxed if no force is over 0.15 eV/Å. A learned potential proposes how the ions follow a strain or a field, and directions in which it slides are pinned. That can leave one cell's modulus a fifth too high. The moduli are Voigt's averages, an upper bound. Neighbours are counted within 0.4 Å of the sum of their covalent radii but not across four-membered rings, and their means are over the atoms. The mean bond length averages each kind of bond's median. The formation energy is from the elements' crystals and molecules, whose runs had their own cutoff and k-meshes, with no correction. The electrons' responses are plain r²SCAN's. The spectrum is of independent electrons on a finer mesh, with the empty bands raised by HSE06's shift. Tauc's line is fitted where α is 100,000 to 400,000 per cm. The index is at 1550 nm, from that spectrum alone. The index leaves out the defects' absorption, below the Tauc gap or under 0.25 eV in r²SCAN. A nearly gapless cell's index can be a fifth from the others'.", "check_against_measurements": {"summary": "Against measurements on chalcogenide films and glasses, this method's mean error, and its root-mean-square error in a change, were: density 3% low and 4% (32 cases, and 1 with no value); Young's modulus 14% low and 20% (32 cases); index 7% high and 11% (18 cases); dielectric constant κ 4% high and 24% (8 cases, and 2 with no value); Tauc gap 22% low and 29% (27 cases). Over amorphous materials of all sorts, they were 1% high and 2% for 50 bond lengths, and 1% high and 13% for 53 coordination numbers. Between like materials the Tauc gap did no better than predicting no change. There were too few cases to judge dielectric constant κ. No formation energy or thermal conductivity was compared.", "properties": {"density": {"bar": "met", "least_change_taken_as_resolved": "10%"}, "Young's modulus": {"bar": "missed, with an error in a change of 20%, against a bar of 13% and 44% for predicting no change", "least_change_taken_as_resolved": "22%"}, "refractive index": {"bar": "missed, with an error in a change of 11%, against a bar of 3.5% and 22% for predicting no change", "least_change_taken_as_resolved": "13%"}, "mean bond length": {"bar": "missed, with an error in a change of 2.7% among films, against a bar of 2% and 22% for predicting no change", "least_change_taken_as_resolved": "4%"}, "mean coordination number": {"bar": "missed, with an error in a change of 13% (15% among films), against a bar of 10% and 69% for predicting no change", "least_change_taken_as_resolved": "17%"}}, "failed": {"Tauc gap, between like materials": "an error in a change of 29%, against a bar of 9% and 24% for predicting no change"}}, "atoms_in_the_cell": {"Ge": 34, "Se": 43, "Si": 23}, "density_g_per_cm3": 4.062, "youngs_modulus_gpa": 34.088, "mean_coordination": 3.12, "mean_bond_length_angstrom": 2.4, "formation_energy_ev_per_atom": -0.144, "bulk_modulus_gpa": 22.987, "shear_modulus_gpa": 13.604, "failures": [], "structure_from_the_learned_potential": {"cubic_cell_side_angstrom": 13.849, "positions_angstrom": {"Ge": [[9.977, 13.452, 13.769], [9.566, 6.383, 2.509], [13.547, 10.635, 5.199], [10.028, 8.534, 1.436], [12.33, 0.022, 0.613], [12.037, 11.682, 8.671], [11.774, 5.654, 3.242], [0.671, 11.321, 2.998], [7.933, 9.754, 0.872], [10.086, 3.819, 6.847], [5.188, 1.422, 9.14], [11.838, 8.93, 5.231], [10.837, 5.319, 8.784], [7.903, 4.898, 6.026], [10.121, 11.968, 3.323], [11.476, 7.852, 13.268], [6.757, 6.852, 9.972], [8.126, 9.106, 5.313], [9.885, 4.737, 11.091], [10.317, 3.453, 13.309], [0.854, 2.11, 6.982], [12.097, 2.527, 1.011], [2.931, 3.624, 13.398], [11.469, 3.781, 4.728], [13.625, 12.689, 12.756], [8.523, 12.108, 1.449], [13.275, 4.717, 1.577], [12.447, 12.734, 2.744], [7.481, 6.541, 13.502], [1.651, 9.434, 6.051], [10.056, 9.566, 3.718], [12.27, 10.515, 12.342], [6.41, 4.605, 12.124], [7.913, 6.788, 4.319]], "Se": [[8.83, 1.524, 13.023], [9.423, 7.009, 11.894], [8.715, 4.666, 0.961], [13.818, 9.313, 1.63], [7.857, 3.658, 10.453], [13.422, 10.185, 10.044], [6.505, 0.268, 10.736], [5.761, 9.026, 9.488], [3.021, 0.41, 9.279], [2.779, 8.567, 4.135], [2.672, 5.961, 13.814], [6.228, 10.21, 4.228], [6.615, 13.444, 1.994], [6.065, 6.754, 2.739], [3.708, 1.293, 4.304], [6.827, 3.186, 4.711], [9.418, 7.156, 7.998], [1.063, 13.529, 6.541], [13.637, 2.572, 4.569], [10.548, 2.142, 3.001], [1.702, 2.783, 11.579], [12.743, 6.309, 9.928], [0.159, 5.874, 6.287], [6.015, 0.582, 7.091], [4.566, 5.22, 10.583], [9.626, 0.726, 9.374], [2.491, 7.253, 9.085], [3.015, 12.949, 1.075], [12.608, 5.629, 13.345], [3.452, 10.404, 7.236], [5.652, 3.146, 1.743], [9.177, 13.053, 5.26], [3.348, 10.974, 11.757], [13.131, 0.497, 11.047], [10.188, 11.935, 11.738], [1.951, 2.346, 1.306], [2.894, 4.917, 3.711], [9.994, 10.619, 8.174], [7.011, 9.872, 12.485], [12.736, 2.494, 8.475], [5.068, 6.947, 6.431], [4.21, 9.339, 1.088], [3.664, 3.609, 7.037]], "Si": [[5.086, 0.773, 12.447], [5.186, 12.939, 0.274], [13.143, 7.096, 4.517], [6.116, 9.014, 2.324], [1.617, 5.739, 1.98], [0.963, 7.792, 3.0], [6.446, 5.667, 7.807], [10.819, 1.642, 7.629], [11.172, 0.001, 6.007], [12.174, 0.819, 4.103], [3.576, 2.966, 2.742], [5.208, 2.921, 13.373], [11.31, 13.302, 10.234], [12.962, 12.426, 6.619], [12.914, 8.241, 8.749], [4.212, 8.387, 8.007], [2.896, 0.788, 11.519], [5.212, 3.883, 8.749], [0.94, 7.689, 7.491], [2.213, 12.748, 12.785], [11.008, 8.711, 7.473], [5.103, 2.268, 5.855], [5.049, 10.732, 13.322]]}}, "structure_relaxed_by_dft": {"cubic_cell_side_angstrom": 13.858, "positions_angstrom": {"Ge": [[9.94, 13.508, 13.788], [9.664, 6.454, 2.446], [13.512, 10.666, 5.195], [10.158, 8.612, 1.33], [12.295, 13.844, 0.673], [12.057, 11.702, 8.779], [11.83, 5.628, 3.204], [0.683, 11.299, 2.987], [7.965, 9.752, 0.857], [10.039, 3.766, 6.814], [5.21, 1.452, 9.168], [11.825, 8.916, 5.206], [10.813, 5.264, 8.754], [7.9, 4.933, 6.01], [10.099, 11.981, 3.328], [11.662, 7.773, 13.212], [6.798, 6.892, 9.967], [8.125, 9.071, 5.287], [9.925, 4.71, 11.078], [10.47, 3.509, 13.326], [0.869, 2.091, 7.021], [12.082, 2.47, 1.087], [2.944, 3.639, 13.388], [11.448, 3.794, 4.715], [13.584, 12.701, 12.748], [8.497, 12.122, 1.443], [13.344, 4.627, 1.565], [12.446, 12.698, 2.796], [7.553, 6.552, 13.461], [1.628, 9.499, 6.066], [10.017, 9.567, 3.682], [12.12, 10.589, 12.522], [6.414, 4.596, 12.162], [8.004, 6.784, 4.267]], "Se": [[8.831, 1.6, 13.11], [9.504, 6.987, 11.86], [8.812, 4.685, 0.938], [13.825, 9.286, 1.551], [7.863, 3.677, 10.465], [13.367, 10.142, 10.185], [6.491, 0.245, 10.766], [5.792, 9.048, 9.465], [3.03, 0.408, 9.288], [2.732, 8.61, 4.123], [2.685, 5.975, 13.814], [6.231, 10.188, 4.221], [6.557, 13.406, 2.033], [6.14, 6.731, 2.692], [3.71, 1.293, 4.339], [6.738, 3.29, 4.669], [9.444, 7.118, 7.915], [1.035, 13.507, 6.508], [13.611, 2.563, 4.609], [10.514, 2.081, 3.072], [1.703, 2.771, 11.581], [12.747, 6.262, 9.862], [0.196, 5.914, 6.302], [6.103, 0.674, 7.108], [4.586, 5.285, 10.623], [9.6, 0.765, 9.377], [2.519, 7.273, 9.043], [2.963, 12.934, 1.07], [12.69, 5.414, 13.282], [3.482, 10.439, 7.199], [5.669, 3.135, 1.743], [9.16, 13.035, 5.302], [3.316, 10.968, 11.765], [13.023, 0.612, 11.159], [10.087, 11.987, 11.736], [1.976, 2.35, 1.303], [2.9, 4.929, 3.722], [10.008, 10.613, 8.233], [7.018, 9.954, 12.472], [12.722, 2.53, 8.467], [5.113, 6.977, 6.384], [4.221, 9.329, 1.083], [3.651, 3.622, 7.097]], "Si": [[5.069, 0.747, 12.471], [5.146, 12.931, 0.29], [13.17, 7.092, 4.509], [6.153, 9.006, 2.301], [1.636, 5.732, 1.977], [0.944, 7.786, 2.975], [6.449, 5.706, 7.794], [10.825, 1.624, 7.639], [11.157, 13.828, 6.044], [12.184, 0.778, 4.146], [3.593, 2.964, 2.761], [5.211, 2.889, 13.386], [11.267, 13.353, 10.287], [12.937, 12.41, 6.683], [12.902, 8.261, 8.784], [4.244, 8.422, 7.969], [2.886, 0.771, 11.528], [5.225, 3.924, 8.787], [0.933, 7.756, 7.504], [2.174, 12.747, 12.777], [11.01, 8.723, 7.466], [5.091, 2.305, 5.879], [5.035, 10.742, 13.329]]}}, "run_times": ["melt and quench on a learned NEP in LAMMPS, and an anneal on PET-MAD-S 1.6, 6 runs (100 atoms): 1,174 to 1,464 s each on 4 vCPUs (AMD EPYC).", "r²SCAN+rVV10 relaxation in VASP, 6 runs (100 atoms): 364 to 1,359 s each on 16 vCPUs (AMD EPYC, Intel Xeon).", "r²SCAN response to a field in VASP, 3 runs (100 atoms): 973 to 4,907 s each on 16 vCPUs (AMD EPYC, Intel Xeon).", "r²SCAN+rVV10 force constants in VASP, 3 runs (100 atoms): 519 to 709 s each on 16 vCPUs (AMD EPYC).", "r²SCAN+rVV10 elastic constants in VASP, 6 runs (100 atoms): 682 to 942 s each on 16 vCPUs (AMD EPYC, Intel Xeon).", "HSE06 levels in VASP, 4 runs (100 atoms): 114 to 187 s each on 16 vCPUs (AMD EPYC, Intel Xeon).", "r²SCAN optical spectrum in VASP, 4 runs (100 atoms): 307 to 942 s each on 16 vCPUs (Intel Xeon).", "r²SCAN response to a field in VASP, with no result: 48 s on 16 vCPUs (Intel Xeon)."]}